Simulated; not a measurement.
{"formula": "Ca2BiTaO6", "space_group": "Cmc2_1", "property": "spin–orbit splittings at the band edges", "method": {"name": "r²SCAN with spin–orbit coupling", "program": "dft", "known_error": "In our tests on 11 semiconductors with no atom heavier than tellurium, r²SCAN's split-off energies were typically 5% under the measured ones (in Carrier and Wei, arXiv:cond-mat/0403409), while its gaps are usually too narrow, and its spin splittings have had only one test against measurement (Sakano et al., arXiv:1205.3005)."}, "notes": ["The bands, and so the gap, were made self-consistent with spin–orbit coupling, with no atom moved.", "Coordinates of k are in the reciprocal axes of the conventional cell.", "The remaining notes are on the crystal's structure and ground state.", "With spin–orbit coupling a gap in r²SCAN is usually too narrow, so it needn't be nearer the real one than the gap without."], "values": {"r²SCAN_gap_without_the_coupling_eV": 3.65, "r²SCAN_gap_with_the_coupling_eV": 3.24, "valence_top_at": "near k = (0, 0.83, 0)", "conduction_bottom_at": "near k = (0.67, 0, 0)", "valence_spin_splitting_meV": 3, "valence_spin_splitting_coefficient_α_eV_Å": "under 0.05", "conduction_spin_splitting_meV": 73}, "structure": {"cell": {"a": 9.001, "b": 12.147, "c": 5.649}, "sites": [["Ca", "8b", 0.197, 0.1042, 0], ["Bi", "4a", 0, 0.4129, 0.0173], ["Ta", "4a", 0, 0.1863, 0.4616], ["O", "4a", 0, 0.0502, 0.3127], ["O", "4a", 0, 0.1843, 0.7918], ["O", "8b", 0.1518, 0.4943, 0.7554], ["O", "8b", 0.1644, 0.2534, 0.3316]], "relaxed_in": "r²SCAN", "starting_structure": "a calculated one from the Open Quantum Materials Database"}, "ground_state": {"method": "r²SCAN", "program": "dft", "energy_above_hull_meV_per_atom": 69, "magnetic_order": "none"}, "notes_on_the_results": {"notes": ["Without the coupling, neither edge is a threefold level that lies clear of the other bands, so no split-off energy is given.", "Spins at the valence edge: the band's two branches lie 2.7 meV apart. The edge lies 0.086 Å⁻¹ from the zone-boundary point k = (0, 1, 0), where time reversal makes them meet, and 2.1 meV higher than the band there. Near that point they have no splitting that is linear in k, or one with a coefficient under 0.05 eV Å. The fit gives about 0.021, which is too small to be resolved here.", "Spins at the conduction edge: the band's two branches lie 73 meV apart, with their spins along [0 1 0]. The edge is a valley away from the k-points at which time reversal makes them meet, so it has no linear coefficient. Of such points the band comes nearest to the edge at the zone-boundary point k = (0.5, 0.5, 0), 61 meV higher, near which its branches part by 2αk, with α of 0.24 eV Å roughly along [0 1 0] and next to nothing across it.", "The remaining notes are on the crystal's structure and ground state.", "Without spin–orbit coupling, a wide gap in r²SCAN of an oxide of Bi is typically within about 10% of the measured edge of absorption."]}, "run_times": {"this_property": ["r²SCAN+SOC single point with band energies (20 atoms, 36 k-points, with a search for the band edges over many further k-points): 90 s on 16 vCPUs (AMD EPYC)."]}}